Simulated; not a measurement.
{"formula": "V5Si3", "space_group": "I4/mcm", "property": "dilute substitutional solute", "of": {"solute": "Hf"}, "method": {"name": "r²SCAN supercell, relaxed in a fixed cell and corrected for its strain", "program": "dft", "known_error": "In pure non-magnetic metals, plain r²SCAN missed 22 measured heats of solution by 0.13 eV on average and up to 0.5, 32 changes of volume by 0.6 Å³ and up to 3.8, with transition metals' the worst, and 18 bindings with a vacancy by 0.07 eV and up to 0.2, and all three heats at saturation were 0.3 to 0.7 eV too high; no compound was checked."}, "notes": ["One atom of Hf took the place of one of V or Si in a supercell of 48 atoms that repeats every 9.4 Å, and the atoms were relaxed in the fixed cell. Each of four unlike sites was calculated.", "An element's sites are numbered in the order in which the structure lists them."], "structure": {"cell": {"a": 9.351, "c": 4.697}, "sites": [["V", "4b", 0, 0.5, 0.25], ["V", "16k", 0.0745, 0.2246, 0], ["Si", "4a", 0, 0, 0.25], ["Si", "8h", 0.1659, 0.6659, 0]], "relaxed_in": "r²SCAN", "starting_structure": "a measured one from the Crystallography Open Database"}, "values": {"replaces": "V", "site": ["V", "16k", 0.0745, 0.2246, 0], "heat_of_solution_from_its_element_eV": -0.31, "chemical_potential_of_the_replaced_atom_for_that_heat_from_its_element_eV": -0.82, "heat_of_solution_at_saturation_eV": 1.1, "change_of_volume_Å3_per_solute_atom": 8.8}, "ground_state": {"method": "r²SCAN", "program": "dft", "energy_above_hull_meV_per_atom": 0, "magnetic_order": "none"}, "notes_on_the_results": {"notes": ["Its heat of solution on V2 is −0.31 eV, counted from hcp Hf (space group P6_3/mmc), so dissolving it gives off heat. That is for the growth of the host that favours the solute most, with a chemical potential, counted from the element at 0 K, of −0.82 eV for V, in equilibrium with solid VSi₂ from the Materials Project. The heat would be 0.68 eV on V1, 2.13 eV on Si2 and 3.41 eV on Si1, in the growth that favours each. So those differences needn't be site preferences. The Hf prefers the site of V2 to that of Si2 by 3.34 eV where the host is grown poorest in V, and the site of V2 to that of Si2 by 1.89 eV where it is poorest in Si. At saturation the heat on V2 is 1.10 eV, with chemical potentials, counted from the elements at 0 K, of −0.92 eV for Hf and −0.35 eV for V, in equilibrium with solid Hf₂V₃Si₄ from Alexandria and solid HfVSi from the Materials Project. That heat depends on how stable solid Hf₂V₃Si₄ really is, for which only a predicted structure was used. The higher the heat at saturation, the less dissolves.", "With the Hf on V2, relaxing moves the nearest atoms: 6 Si by 0.03 to 0.14 Å outwards; 5 V by 0.06 Å outwards on average. The Hf ends 0.08 Å off the site, and as nearest neighbours has 6 Si at 2.56 to 2.76 Å and 7 V at 2.70 to 3.04 Å. By the cell's stress and the host's bulk modulus, each atom of Hf would swell the crystal by 8.8 Å³, or 69% of a mean atom's volume. For the fixed cell's strain, 0.05 eV has been taken off its energy there. For a large misfit, larger cells changed the heats by up to 0.2 eV in our three tests, and may change them by more. This state has no moments, and no run started with one on the solute.", "On V1 the Hf would change the volume by +8.7 Å³, and has 2 V at 2.43 Å and 4 Si at 2.58 Å. On Si2 it would change the volume by +9.5 Å³, and has 10 V at 2.51 to 2.80 Å and 2 Si at 3.01 Å. On Si1 it would change the volume by +11.9 Å³, and has 2 Si at 2.46 Å and 8 V at 2.61 Å.", "No site between the atoms was calculated. Each cell was relaxed again after the Hf had been pushed 0.3 Å off its place, so that no symmetry could hold it. That gained no more than 0.02 eV. A lower form may still have been missed. Zero-point motion and the entropy of vibrations are left out."]}, "run_times": {"this_property": ["Choice of a supercell: 1 s on 16 vCPUs (Intel Xeon).", "r²SCAN single point (16 atoms, 648 k-points): 16 s on 4 vCPUs (AMD EPYC 9R45).", "r²SCAN single point, 10 runs: from 11 s (16 atoms, 648 k-points) to 2.5 min (48 atoms, 6×6×6 k-mesh) on 16 vCPUs, summing to 12 min.", "r²SCAN relaxation in a fixed cell, 12 runs (48 atoms, 3×3×3 k-mesh): from 25 s (4 steps) to 82 s (6 steps) on 16 vCPUs (AMD EPYC), summing to 9.4 min.", "Together these used 5.8 vCPU-hours.", "Its runs, timed or not, include those on the perfect crystal, but not any shared ones behind its elements' energies and its competing phases."]}}